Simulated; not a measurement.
{"formula": "AgAuIn2O4", "space_group": "P-6m2", "property": "point defect", "of": {"defect": "Sn on In's site"}, "method": {"name": "r²SCAN supercell at one k-point, searched from several starting structures in PBEsol, corrected for its size, and set against HSE06's band edges", "program": "VASP 6.6.1, with our DFT code for the band edges and the permittivity, and pydefect 0.10.1 for the correction", "known_error": "Twenty donors' levels were 0.15 eV from measured ones on average, but the seven deeper than 0.1 eV were 0.4 off and the worst 1.4; formation energies were 0.5 eV off for Schottky and Frenkel pairs, nearly all in halides, and a like calculation of neutral oxygen vacancies was 0.8 eV off; those tests had no host whose gap r²SCAN closes."}, "notes": ["Charges from +1 to −1 were calculated, in a supercell of 72 atoms whose images lie 9.9 Å apart. There, at one mean-value k-point, away from Γ, VASP relaxed ten defect structures with PBEsol, and then, with r²SCAN, the best at each charge that the defect held. A relaxation stops, often at its first step in the second functional, once it is predicted to gain under 4 meV more in the first or 8 meV in the second, and that gain is counted. One that runs out of steps may have up to 50 meV left. The size correction (after Kumagai and Oba) uses a static permittivity of 7.4 to 8.8 by axis, from our DFT code's perturbation theory with r²SCAN. That functional gives this crystal next to no gap, so the permittivity is a rough one, from a coarse k-mesh that avoids the points of high symmetry, and with the response to a field in HSE06.", "The remaining notes are on the crystal's structure and ground state.", "r²SCAN puts Cu's and Ag's filled d levels too high, so such a compound's gap is typically 0.8 to 1.5 eV too narrow, and can close."], "caution": "Some of these results are doubtful; see the notes after them.", "structure": {"cell": {"a": 3.301, "c": 12.506}, "sites": [["Ag", "1a", 0, 0, 0], ["Au", "1d", "1/3", "2/3", 0.5], ["In", "2i", "2/3", "1/3", 0.2519], ["O", "2g", 0, 0, 0.1667], ["O", "2h", "1/3", "2/3", 0.336]], "relaxed_in": "r²SCAN", "starting_structure": "a calculated one from the Open Quantum Materials Database"}, "values": {"stable_charges": null, "transition_levels": null, "formation_energy_with_fermi_level_at_valence_band_top_eV": null, "formation_energy_with_fermi_level_in_mid_gap_eV": null}, "ground_state": {"method": "r²SCAN", "program": "our DFT code", "energy_above_hull_meV_per_atom": 19, "magnetic_order": "none"}, "notes_on_the_results": {"notes": ["The band edges are HSE06's, by our DFT code, 0.7 eV apart. Aligned by the mean electrostatic potential, HSE06's valence-band top lies 0.47 eV below r²SCAN's, and its conduction-band bottom 0.23 eV above r²SCAN's, whose gap is 0.03 eV with the supercell's settings. Since its bands meet or nearly do, r²SCAN's edges needn't be the same states as HSE06's, so whatever rests on them is rough. Spin–orbit coupling is left out, and may narrow that gap by up to a few tenths of an eV. Unless it is said below, a deep level stays put while those edges move, so its depth changes by that edge's shift.", "The defect's levels aren't settled, since at every charge that was calculated some of the charge was in a band, and not on the defect.", "These further numbers aren't settled. A state at a charge of −1 isn't counted, since some of the charge is in a band. r²SCAN has only that state, and so no level. The formation energy in mid-gap is then 2.49 eV, under the conditions of growth that favour the defect most.", "The remaining notes are on the crystal's structure and ground state.", "Spin–orbit coupling takes the ground state's density of states at the Fermi level from 0.02 to 0.11 per eV per atom."]}, "run_times": {"this_property": ["Our DFT code, r²SCAN single point (8 atoms, 98 k-points): 6 s on 4 vCPUs (AMD EPYC).", "Our DFT code, HSE06 single point with band energies (8 atoms, 192 k-points, bands at 4 k-points): 58 s on 16 vCPUs (AMD EPYC).", "Our DFT code, HSE06 single point (8 atoms, 192 k-points): 23 s on 16 vCPUs (AMD EPYC).", "Our DFT code, r²SCAN single point with band energies (8 atoms, 243 k-points, bands at 4 k-points): 11 s on 4 vCPUs (AMD EPYC).", "Our DFT code, r²SCAN DFPT permittivity and Born charges with their ground state (8 atoms, 98 k-points): 4.7 min on 4 vCPUs (AMD EPYC).", "Our DFT code, HSE06 DFPT permittivity and Born charges with their ground state (8 atoms, 98 k-points): 16 min on 16 vCPUs (AMD EPYC).", "Our DFT code, r²SCAN DFPT Γ-point phonons with their ground state (8 atoms, 98 k-points): 22 min on 4 vCPUs (AMD EPYC).", "pydefect, finite-size charge corrections, 9 runs: 3 to 4 s each on 4 vCPUs (AMD EPYC), summing to 28 s.", "Its runs, timed or not, include those on the perfect crystal, and any on an element, but not those behind its hull of competing phases."]}}